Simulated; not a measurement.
{"formula": "Mn3CrS6", "space_group": "R-3", "property": "surface energy and work function", "of": {"face": "(1 1 -2 6)", "termination": "2 S, with S at 0.11 Å beneath it as cut"}, "method": {"name": "r²SCAN on a slab", "program": "dft", "known_error": "In our r²SCAN tests on four faces of Fe and Ni, work functions were 0.25 to 1.0 eV too low, and Fe's mean surface energy matched measurement; other magnets' are untested."}, "notes": ["The slab was started in the crystal's magnetic order, and no other was tried at the face.", "The surface stress is rough: in our test on one face of a metal, it went from 0.8 to 1.9 N/m with the mesh and the thickness.", "The moments are sizes, for each element's outermost atoms, however deep those lie. Each is within a sphere whose radius is about 0.4 of its atom's shortest bond, so a change in that bond at the face changes the value by that alone.", "The cut breaks 6.8 Mn–S (2.40 to 2.47 Å), 4.6 Cr–S (2.43 Å) and 2.3 Mn–Cr (3.03 Å) bonds per nm², for the two new faces together.", "The slab is bare and stoichiometric. A learned potential (PET-OMat) chose its cut and starting positions, from which r²SCAN relaxed it. A reconstruction may have been missed, and no other thickness was tried.", "The remaining notes are on the crystal's structure and ground state.", "Without a U, r²SCAN can turn an insulating sulfide or selenide with moments into a metal, as r²SCAN did GaV₄S₈ in our tests, though most such metals had no gap in HSE06 either.", "r²SCAN can give a metal moments that are too large, or that the real one lacks, and can choose the wrong order."], "caution": "The crystal's structure or ground state is in some doubt; see the notes after the results.", "values": {"surface_energy_J_per_m2": 0.47, "work_function_eV": 5.27, "tensile_surface_stress_averaged_over_directions_N_per_m": 1.4, "outer_atoms_move_out_from_slab_middle_A": {"S": -0.06}, "moment_within_spheres_of_topmost_atoms_μB": {"Mn": 3.61, "Cr": 3.06}, "their_moment_within_spheres_in_the_crystal_μB": {"Mn": 3.65, "Cr": 3.04}}, "structure": {"cell": {"a": 6.081, "c": 17.095}, "sites": [["Mn", "3a", 0, 0, 0], ["Mn", "6c", 0, 0, 0.323], ["Cr", "3b", 0, 0, 0.5], ["S", "18f", 0.0031, 0.3176, 0.5873]], "relaxed_in": "r²SCAN", "starting_structure": "a calculated one from the Alexandria database", "slab": {"atoms": 50, "thickness_A": 10.4, "surface_cell": {"a": 9.04, "b": 10.53, "gamma": 112.8}}}, "ground_state": {"method": "r²SCAN", "program": "dft", "energy_above_hull_meV_per_atom": 72, "magnetic_order": "ferromagnetic"}, "notes_on_the_results": {"notes": ["The remaining notes are on the crystal's structure and ground state.", "The Mn ions lie on a symmetry axis and, by a rough count from the net moment, may have their d level partly filled, and no run started from a Jahn–Teller distortion that alternates from ion to ion. So r²SCAN could have missed a gap that needs such a distortion, or an order of the orbitals or charges."]}, "run_times": {"this_property": ["The learned potential PET-OMat, first guess at the structure, which DFT may not use (10 atoms): 11 s on 4 vCPUs (AMD EPYC).", "The learned potential PET-OMat, screening and relaxations of candidate slabs, 3 runs (at most 96 atoms): from 36 s (1 face) to 3.9 min (14 faces) on 16 vCPUs, summing to 6.0 min.", "r²SCAN relaxation in a fixed cell, 5 runs (spin-polarised, cell with vacuum): from 29 s (20 atoms, 36 k-points, 6 steps) to 3.0 min (60 atoms, 18 k-points, 6 steps) on 16 vCPUs (AMD EPYC), summing to 9.9 min.", "r²SCAN single point, 9 runs (spin-polarised): from 21 s (20 atoms, 81 k-points, cell with vacuum) to 3.5 min (60 atoms, 36 k-points, cell with vacuum) on 16 vCPUs (AMD EPYC), summing to 16 min.", "Together these used 8.4 vCPU-hours.", "These runs were for 5 cuts of its faces together."]}}